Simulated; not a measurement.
{"formula": "CaVF5", "space_group": "C2/c", "property": "effective masses", "method": {"name": "r²SCAN+U without spin–orbit coupling or phonons, as the bare bands' conductivity masses, averaged over each edge's carriers at 300 K", "program": "The DFT code and BoltzTraP2 26.3.1"}, "notes": ["A carrier's mass is the harmonic mean over directions.", "The distance to the next band is the least at one k-point, among the states within 0.1 eV of the edge.", "The moments are held in their order, which a real crystal may have lost at 300 K. Another order, even of nearly the same energy, can halve or double a heavy mass.", "Values are capped at 50 mₑ. A heavier mass is only rough, and the interpolation's noise can make it far too light.", "These masses can depend strongly on the U, and with the same U two codes differed by a quarter in one of our tests. Real carriers in such a crystal may hop as small polarons, which are left out.", "Coordinates of k are in the reciprocal axes of the conventional cell.", "The remaining notes are on the crystal's structure and ground state.", "In our tests on five chlorides and bromides, the gap in r²SCAN with a U was up to 1.5 eV too narrow. We have tested no fluoride, whose gap may be several eV too narrow.", "r²SCAN+U can choose the wrong magnetic order, or give one to a crystal that really has none."], "caution": "Some of these results are doubtful; see the notes after them.", "values": {"electron_mass_mₑ": 33, "electron_masses_by_direction_mₑ": {"along b": 22, "along a": 23, "normal to the ab plane": "over 50"}, "electron_density_of_states_mass_mₑ": 19, "effective_density_of_conduction_states_at_300_K_per_cm3": 2.1e+21, "conduction_bottom_at": "zone-boundary point k = (0.5, 0.5, 0)", "distance_to_the_next_conduction_band_of_its_spin_eV": 1.17, "hole_mass_mₑ": "over 50", "hole_masses_by_direction_mₑ": {"at 9° from a": "over 50", "along b": "over 50", "at 9° from the normal to the ab plane": "over 50"}, "hole_density_of_states_mass_mₑ": 39, "effective_density_of_valence_states_at_300_K_per_cm3": 6.1e+21, "valence_top_at": "zone-boundary point k = (0.5, 0.5, 0)", "distance_to_the_next_valence_band_of_its_spin_eV": 0.29}, "structure": {"cell": {"a": 9.044, "b": 6.463, "c": 7.686, "beta": 115.29}, "sites": [["Ca", "4e", 0, 0.4536, 0.25], ["V", "4a", 0, 0, 0], ["F", "4e", 0, 0.0875, 0.25], ["F", "8f", 0.0118, 0.2956, 0.9686], ["F", "8f", 0.2304, 0.02, 0.6192]], "relaxed_in": "r²SCAN+U (U = 1 eV on V)", "starting_structure": "a calculated one from the Open Quantum Materials Database"}, "ground_state": {"method": "r²SCAN+U", "program": "dft", "energy_above_hull_meV_per_atom": 0, "magnetic_order": "antiferromagnetic"}, "notes_on_the_results": {"notes": ["The conduction band comes within 0.02 eV of its bottom at the zone-boundary point k = (0.5, 0.5, 0) too.", "Electrons, whose edge lies at the zone-boundary point k = (0.5, 0.5, 0): 21.5 mₑ along b, 23.1 along a and 4300 normal to the ab plane, with a harmonic mean of 33.3. Their band comes within 0.02 eV of that edge at the zone-boundary point k = (0.5, 0.5, 0), where the gap counts as direct. Their density-of-states mass, with all bands and valleys, is 19.0 mₑ. At the edge's own wavevector, the next band of its spin lies 1.31 eV higher. Among the states within 0.1 eV of the edge, that vertical distance falls to about 1.17 eV.", "Holes, whose edge lies at the zone-boundary point k = (0.5, 0.5, 0): 280 mₑ at 9° from a, 710 along b and 1100 at 9° from the normal to the ab plane, with a harmonic mean of 500. Their density-of-states mass, with all bands and valleys, is 39.1 mₑ. At the edge's own wavevector, the next band of its spin lies 0.35 eV lower. Among the states within 0.1 eV of the edge, that vertical distance falls to about 0.29 eV.", "The gap of these bands, 1.88 eV, is well under HSE06's, 3.66, but HSE06 can overstate the gaps of such compounds, so either may be the nearer.", "The remaining notes are on the crystal's structure and ground state.", "The crystal's relaxation moved far from the starting structure."], "on_the_method": {"known_error": "We have no test on magnets or on bands as narrow as its electrons' and holes', whose masses depend strongly on the functional and the U, and whose real carriers often hop as small polarons."}}, "run_times": {"this_property": ["r²SCAN+U single point with band energies, 4 runs (14 atoms, 196 k-points, spin-polarised): from 15 s (bands at 28 k-points) to 36 s (bands at 320 k-points) on 16 vCPUs, summing to 96 s.", "BoltzTraP2, band interpolation and Boltzmann transport (14 atoms, 6 bands, 133 irreducible k-points): 6 s on 4 vCPUs (AMD EPYC).", "Together these used 26 vCPU-minutes."]}}